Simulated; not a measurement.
{"formula": "CaAgF5", "space_group": "P-1", "property": "effective masses", "method": {"name": "r²SCAN without spin–orbit coupling or phonons, as the bare bands' conductivity masses, averaged over each edge's carriers at 300 K", "program": "The DFT code and BoltzTraP2 26.3.1"}, "notes": ["A carrier's mass is the harmonic mean over directions.", "The distance to the next band is the least at one k-point, among the states within 0.1 eV of the edge.", "A density-of-states mass gives the effective density of states at 300 K, and can lie under the conductivity mass where a band isn't parabolic.", "Values are capped at 50 mₑ. A heavier mass is only rough, and the interpolation's noise can make it far too light.", "Coordinates of k are in the reciprocal axes of the conventional cell.", "The remaining notes are on the crystal's structure and ground state.", "In our tests on oxides and fluorides of Cu or Ag that is beyond divalent, the gap in r²SCAN was typically 45 to 65% narrower than HSE06's, which may itself be too wide."], "caution": "Some of these results are doubtful; see the notes after them.", "values": {"electron_mass_mₑ": 12, "electron_masses_by_direction_mₑ": {"at 12° from the normal to the ac plane": 5.7, "at 20° from a": 15, "at 20° from the normal to the ab plane": "over 50"}, "electron_density_of_states_mass_mₑ": 12, "effective_density_of_conduction_states_at_300_K_per_cm3": 1.1e+21, "conduction_bottom_at": "near k = (0.19, −0.08, 0.45)", "distance_to_the_next_conduction_band_eV": 0.18, "hole_mass_mₑ": 41, "hole_masses_by_direction_mₑ": {"along a": 19, "at 19° from c": "over 50", "at 18° from the normal to the ac plane": "over 50"}, "hole_density_of_states_mass_mₑ": 22, "effective_density_of_valence_states_at_300_K_per_cm3": 2.6e+21, "valence_top_at": "zone-boundary point k = (0.5, 0, −0.5)", "distance_to_the_next_valence_band_eV": 0.13}, "structure": {"cell": {"a": 4.184, "b": 5.984, "c": 8.585, "alpha": 97.78, "beta": 97.35, "gamma": 107.8}, "sites": [["Ag", "1a", 0, 0, 0], ["Ag", "1b", 0, 0, 0.5], ["Ca", "2i", 0.0056, 0.4837, 0.2456], ["F", "2i", 0.1113, 0.7233, 0.0453], ["F", "2i", 0.1647, 0.3356, 0.4871], ["F", "2i", 0.1852, 0.9522, 0.8087], ["F", "2i", 0.2801, 0.8955, 0.3644], ["F", "2i", 0.4609, 0.4089, 0.1917]], "relaxed_in": "r²SCAN", "starting_structure": "a calculated one from the Alexandria database"}, "ground_state": {"method": "r²SCAN", "program": "dft", "energy_above_hull_meV_per_atom": 60, "magnetic_order": "none"}, "notes_on_the_results": {"notes": ["Electrons, whose edge lies at a point near k = (0.19, −0.08, 0.45): 5.68 mₑ at 12° from the normal to the ac plane, 14.7 at 20° from a and 65 at 20° from the normal to the ab plane, with a harmonic mean of 11.6. Their density-of-states mass, with all bands and valleys, is 12.1 mₑ. At the edge's own wavevector, the next band lies 0.32 eV higher. Among the states within 0.1 eV of the edge, that vertical distance falls to about 0.18 eV.", "Holes, whose edge lies at the zone-boundary point k = (0.5, 0, −0.5): 19.3 mₑ along a, 88 at 19° from c and 96 at 18° from the normal to the ac plane, with a harmonic mean of 40.7. Their density-of-states mass, with all bands and valleys, is 22.3 mₑ. At the edge's own wavevector, the next band lies 0.31 eV lower. Among the states within 0.1 eV of the edge, that vertical distance falls to about 0.13 eV.", "The gap of these bands, 1.45 eV, is well under HSE06's with spin–orbit coupling, 2.96, so their edges may be other states than the real ones, or have other shapes."], "on_the_method": {"known_error": "We have no test on bands as narrow as its electrons' and holes', whose masses depend strongly on the functional, and whose real carriers often hop as small polarons."}}, "run_times": {"this_property": ["r²SCAN single point with band energies, 4 runs (14 atoms, 56 k-points): from 9 s (bands at 134 k-points) to 16 s (bands at 320 k-points) on 16 vCPUs (AMD EPYC), summing to 52 s.", "r²SCAN single point with band energies (14 atoms, 56 k-points, bands at 1 k-point): 9 s on 4 vCPUs (AMD EPYC).", "BoltzTraP2, band interpolation and Boltzmann transport (14 atoms, 6 bands, 362 irreducible k-points): 6 s on 4 vCPUs (AMD EPYC).", "Together these used 15 vCPU-minutes."]}}